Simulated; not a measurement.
{"film": "TaN", "face": "ε-TaN(10-11)", "precursor": "TaF5", "co_reactants": ["(CH3)2NNH2"], "about": "A calculated cycle of thermal atomic layer deposition (ALD), in growth on one face of the film itself, so it says nothing of nucleation on another material. Its values are calculated, and use a measurement only where they say so. The precursor and the process may never have been tried, and volatility wasn't calculated. * marks an adsorbed species, (g) a gas and (s) a solid. Formulas show which atoms are joined, and no multiple bonds.", "caveat": "In rev-vdW-DF2's tests of this slab with Cl, CO and an adatom, a finer k-mesh than the energies' moved an energy of adsorption by up to 0.02 eV (0.7%), a wider cell (where the site was the same) by 0.006 eV (0.3%), and more held layers by 0.03 eV (1.1%), where the percentages are of those energies' mean size. Vibrations are taken on a rigid slab, so by the reduced mass the stretch of a bond to one of its N, other than H's, can be a quarter or more too low. The film is taken to be this form of the crystal, though it may grow in another, or be amorphous.", "series": ["Thermal ALD on ε-TaN(10-11) with (CH3)2NNH2, in which the metal's precursor changes", "Thermal ALD on ε-TaN(10-11) from TaF5, in which the co-reactant changes", "Thermal ALD from TaF5 and (CH3)2NNH2, in which the film or its face changes"], "conditions": "TaF5 at 10 Pa for 2 s, then (CH3)2NNH2 at 100 Pa for 10 s, each followed by 5 s in vacuum. Single TaF5 units are in equilibrium with larger molecules, which are taken to land as such units with no barrier.", "method": {"slab": "The slab was cut from the crystal at rev-vdW-DF2's lattice (a = 5.210, c = 2.913 Å), and is 9.2 Å thick, with its lowest 58% of atoms held and N outermost. In rev-vdW-DF2 it had the lowest surface energy of 12 endings with the film's own formula, of 4 low-index faces that aren't polar, each in its smallest cell.", "dft": "Plane-wave PAW DFT in our DFT code. Each adsorbed fragment and each step was calculated alone on a slab about 11 to 14 Å wide. Learned potentials proposed poses and paths, and rev-vdW-DF2 gave the structures and the adsorbates' harmonic vibrations. r²SCAN+rVV10, optB88-vdW and RPBE are single points on those. optB88-vdW is close kin to rev-vdW-DF2, so their agreement shows little. RPBE has no dispersion, and can leave a molecule unbound on those structures, which acts as a false barrier to its landing, so its kinetics means little for bulky precursors.", "network": "The steps were listed by rule: the loss of each ligand, the scissions of small fragments, chosen transfers of H and of ligands, and the ways to volatile products. A step outside that list may be faster. A metal complex or silane that any of our cycles doses is taken only in the pose in which it lands, even where a step makes it on the face. Some have a form that is lower by 0.2 to about 2 eV, so such a step can be far too slow. A larger ligand breaks down only by the one or two routes that a rough search with the learned potential PET-MAD found easiest, and takes H in one order. That choice matters: for one Ru precursor, adding other cycles' carbon fragments cut the growth 7 to 600 times, and the precursor's own deposition thousands of times. On a nitride the metal can also take one NH3, or a fragment of it, which may have fewer H as ligands leave. It keeps that while its other ligands leave in one assumed order. The metal and its N then join a nitride as at a kink, bare or with one adsorbed O, or in the further run with one halogen, and nitrides can grow in every run. No N bridges two adsorbed metal atoms, and the slab's own N can be bonded to, but leaves only by way of the solid. An amine or a hydrazine gives the metal N only by breaking on the face. For crowding, species with only N, H and the metal count as a co-reactant's, whichever reactant brought their N.", "rates": "Harmonic transition-state theory, on the adsorbates' own modes less a saddle's lowest, with those under 50 cm⁻¹ raised to that, and ideal gases with their full entropy. There's no tunnelling, and equivalent paths count once. Diffusion and a molecule's landing in its adsorbed state are assumed to have no barrier. An atom joins or leaves a solid, with no barrier, as a bare adatom. On a flat face a lone one usually lies well above the solid, so the last ligand may leave more easily at a real step or island. A metal atom can also do so with one of the face's O, as at a kink, and in a further run with one halogen. Either can give etching, which may or may not be real. Where DFT's layers of a compound film's own elements, or of Al or Zn, gather into islands, atoms also pass straight between those and the solids, which can speed etching as well as growth, though a step's values are a lone adatom's. Other atoms first have to leave theirs.", "simulation": "Our own mean-field rate equations, with 15 sites a nm² and nothing fitted to measurements, ran from the clean face for up to 100 cycles. Residues can go on building up for thousands, so even a growth that isn't marked as still changing may later fall, or stop. By-products never return, one with a metal, Si or B but no C or H leaves no faster than its vapour pressure in that functional allows (where it isn't also a reactant, and the calculated solids and 100 Pa of O2 can make it up; RPBE's is often many powers of ten above the others', and can give false etching), and the face keeps its structure. In a cycle, residues stay on top and block the face, and a solid that their chemical potentials favour is only noted. The precursor was also run by itself, on the steps that all its cycles on this face share, and once more with its metal's carbides, nitrides, oxides and phosphides free to grow and one atomic layer of the film within reach. Any carbon of its own can also become graphite, with no barrier, in a third such run, and in no other. In those three its own O, and its N except on a nitride, are crowded as its other fragments are. No other solid has a surface of its own, so the model can miss the growth of an oxide that ends a real window. The cycles ended sooner only where they repeated exactly, or were very slow to integrate. Any others are marked as still changing if their deposit varied by over 5% plus 0.005 atoms a nm² in the last 30, unless they swing. A swing's mean can depend on the time steps. The metal and each calculated compound of the film's two elements can grow, with no barrier to nucleation or to mixing, though a bare metal atom reaches a compound only through its pure solid, and one atomic layer of the earlier film can react in each cycle, or in the whole of a reactant's run by itself. Many windows rest on that depth. Bare foreign adatoms that are under 1e-20 a site name no solid, unless the face also holds islands of them, or bare carbon chains.", "crowding": "A fragment's binding weakens as in DFT's layers of it, or of one with the same two or more atoms other than H, and steeply beyond the densest, which a small cell can make too sharp for a large ligand. Any other, and NH3, is raised by the layer's spreading pressure times its van der Waals footprint, and if it's volatile by at most its binding. Any attraction in DFT's layers is left out, unless single atoms gather into islands. A gas with a calculated vapour pressure counts as volatile above 1e-4 Pa, a sharp switch that can itself start or stop the growth. Only this cycle's own layers lend their curves, so another cycle on this face may crowd the same fragment differently. A molecule that may lie on top of the layer takes almost no room, so one that evaporates slowly can pile up past a layer. A metal complex's saddle is raised as its reactants are, and any other by the mean of its two sides. There are no hydrogen bonds between unlike species, so NH3 and H2O are hindered too much. In 5678 of our rev-vdW-DF2 calculations of a fragment or a saddle in a layer of another, made after this rule was chosen, the mean rise was 0.52 eV, and 0.80 eV by this rule, whose mean error was 0.50 eV (77% of the rises' mean size). 40% of those layers were of O, CO, Cl or F, and 75% on pure metals. A full layer can jam, since a step's products need their whole size in it, which can give a false lack of growth. Growth can be very sensitive to those sizes: making one residue 7% smaller cut one cycle's a hundredfold, and giving fragments that differ only in H their own sizes, in place of one, moved some onsets by over 200 K, in several functionals alike. The model also assumes that H crowds only H, that bare metal atoms crowd only each other, that a co-reactant's own O, N, halogen, Si, B, Al or Zn species crowd only each other (but for O beside a halide or oxide precursor), and that all the rest crowd each other. In DFT's layers those groups do crowd each other. The assumption stands in for a real layer's defects and for reactions on top of it, so the groups' amounts can add up to more than a real face holds. One further run has a single group. Where a layer was calculated in two cells, and its lone fragment binds more strongly in the wider one than in the narrower, that gain is left out, as is any smaller repulsion."}, "checks_against_measurements": ["This model missed our pass mark against published processes (70% of each outcome right, and temperatures within 50 K, better than guessing their median and 75% in order). So did an earlier version, whose cases guided its changes. It ran at its own doses, on flat faces, and is fitted to no case, but wasn't built blind to any. Growth counted, self-limited or not, at any temperature that the paper tried, unless one foreign solid stayed favoured. The figures are rev-vdW-DF2's. Its new cases are too few for a pass. Of 6 processes that grew the metal, it grew it in 3, but all of those are just old cases with one more dose. In 6 that grew an oxide or a nitride, it grew no metal, but nothing else either. For 7 precursors, its temperatures of decomposition were a mean 219 K from the published ones (42% of the absolute temperature; +162 K with its sign), or 120 K (23%; +40 K) if their carbon can become graphite, against 85 K for guessing their median. Many of the published ones are only upper bounds, and one is disputed. On the old cases, which are no test of the changes, it grew the metal in 19 of the 24 that did (RPBE in 4, and rev-vdW-DF2 in 2 if every adsorbate crowds every other), and wrongly in 3 of the 11 that didn't. It was off by 78 K (16%; +58 K) in 18 lowest reported temperatures of growth, against 47 K for guessing, and by 267 K (50%; +255 K) in 8 of decomposition, or 126 K (24%; +37 K) with graphite, against 86 K. Temperatures outside 50 to 650 °C count as those ends, and without graphite 9 of the 15 precursors didn't decompose below 650 °C. Most of the processes that grew the metal burn the ligands of Ru, Rh or Ir, and none confirms the model's growth from a chloride, or of a silicide or an aluminide.", "The model also missed our pass mark on published processes for Co, Cu, Ni, Pt, W and four nitrides, with no silicide or aluminide among them. They were listed beforehand, but the model was then changed after runs on closely related cycles, and a few weren't calculated. In rev-vdW-DF2 it grew the metal in 13 of 15 that did (7 if every adsorbate crowds every other, and 4 in RPBE), though two of those were only a Cu precursor's own decomposition. The count stayed at 13 until more of nitrogen's steps were added, which made it 14, but that came after these results had been seen, so the gain is no test. It grew the metal in just 2 of 12 more that had been set aside as poorer tests. It grew a conducting nitride in 2 of 10 that did, and only from 450 °C. Of 28 that gave an oxide, another nitride or nothing, it wrongly grew the conductor in 11 (4 with that crowding), and nothing in 14. With O₂ or O₃ as the only co-reactant, all 12 processes of Co, Cu, Ni and W really gave oxides, but it gave the metal in 7. It was off by a mean 122 K (23% of the absolute temperature; +89 K with its sign) in 11 lowest reported temperatures of growth, most of all on the nitrides, against 79 K for guessing their median. In 11 temperatures of decomposition, many only bounds and none on Cu or Ni, it was off by 264 K (51%; +264 K), or 135 K (26%; +84 K) with graphite, against 66 K. Those figures count as 650 °C the 2 that didn't grow below that, and the 7 that didn't decompose (1 with graphite).", "Against the tabulated enthalpies of 26 whole reactions of 12 precursors (halides, carbonyls and RuO₄), for each molecule of precursor, the mean absolute error was 1.57 eV (47% of the mean size) in rev-vdW-DF2, 1.59 (47%) in r²SCAN+rVV10, 1.94 (57%) in optB88-vdW and 1.76 (52%) in RPBE. Every one was too far uphill in every method, so the methods' spread doesn't show this error. VASP repeated three of them in all but RPBE, and was a further 0.05 to 0.36 eV uphill (2% to 13% of the error). In rev-vdW-DF2, 93 differences between them of over 0.3 eV (5.1 on average) were 15% off, and 95% had the right sign. So rev-vdW-DF2 missed our pass mark (0.5 eV and 15%). For 3 that burn two precursors' ligands, the mean absolute error was 5.53 eV (8.9% of the mean size) in rev-vdW-DF2, 4.46 (7.1%) in r²SCAN+rVV10, 5.67 (9.1%) in optB88-vdW and 4.88 (7.8%) in RPBE. So rev-vdW-DF2 missed our pass mark (the same).", "Against 15 barriers of small molecules on Ru, Rh, Ir and NiAl, derived from measurements (three are those of functionals that match molecular beams, one of them RPBE), the mean absolute error was 0.41 eV (46% of the mean size) in rev-vdW-DF2, 0.50 (55%) in r²SCAN+rVV10, 0.35 (39%) in optB88-vdW and 0.16 (18%) in RPBE. On average rev-vdW-DF2 put the 7 from the gas 0.56 eV (77%) too low, the 5 splittings on the surface 0.29 eV (31%) too low and the 3 recombinations 0.28 eV (22%) too high. In rev-vdW-DF2, 29 differences between them of over 0.2 eV (0.87 on average) were 58% off, and 86% had the right sign. So rev-vdW-DF2 missed our pass mark (0.2 eV and 25%, with differences under 50% off and 85% right in sign). RPBE met it. Trends between faces are barely tested. No measured case had a halogen, a precursor or a large ligand, or was on Mo or a silicide.", "Against 9 binding energies of H, O and small molecules on Ru, Rh and Ir, derived from measurements, the mean absolute error was 0.33 eV (29% of the mean size) in rev-vdW-DF2, 0.49 (43%) in r²SCAN+rVV10, 0.33 (29%) in optB88-vdW and 0.29 (25%) in RPBE. In rev-vdW-DF2, all of them were too strong. RPBE's error is mostly that of NH₃ and two alkanes, which it binds too weakly or not at all. In rev-vdW-DF2, 7 differences between them of over 0.2 eV (0.61 on average) were 25% off, and 100% had the right sign. So rev-vdW-DF2 missed our pass mark (0.2 eV and 25%, with differences under 50% off and 85% right in sign). Trends between faces are barely tested. No measured case had a halogen, a precursor or a large ligand, or was on Mo or a compound."], "this_network": {"fragments": 95, "steps": {"with a saddle": 176, "with no saddle on their lowest proposed path": 5, "with an estimated top": 14, "dropped, since a fragment of theirs falls apart by itself": 3}, "layers": 13}, "how_steps_are_given": "Each functional's list is the reaction energy and the barrier (electronic, in eV), and log10 of the rate constant per second at 200, 300 and 400 °C. All are for the bare face, and count from reactants that lie apart, so crowding changes them. A rate is the constant times each reactant's coverage, and a landing's is for one site at its dose's pressure. The bonds and the prefactor are rev-vdW-DF2's, and the prefactor goes with the electronic barrier at 300 °C. The lists of fastest steps rank only scissions, chosen transfers and desorption, and not additions or most other reverse steps, which may be faster.", "cycle": {"simulation": "rev-vdW-DF2's at 400 °C", "outcome": "no growth of TaN, with solid C favoured", "route": "A closed route for one unit of film, which doesn't run at any useful rate. It's pieced together from the commonest steps in any of that simulation's cycles, with a preference for taking up a co-reactant and for ordinary by-products.", "net": {"reaction": "TaF5(g) + (CH3)2NNH2(g) → TaN(s) + 1/2 C2H4(g) + HCN(g) + 5 HF(g)", "electronic energy, and free energy at 200, 300 and 400 °C with each gas at 1 bar, in eV": {"rev-vdW-DF2": [4.52, 1.3, 0.69, 0.09], "r²SCAN+rVV10": [4.91, 1.69, 1.08], "optB88-vdW": [4.71, 1.48, 0.88, 0.27], "RPBE": [4.59, 1.37, 0.76, 0.15]}}, "doses": [{"dose": "TaF5", "sum": "TaF5(g) + N* → TaN(s) + 5 F*", "steps": [{"step": "TaF5(g) → TaF5*", "rev-vdW-DF2": [-3.34, 0.0, 3.7, 3.6, 3.6], "r²SCAN+rVV10": [-3.92, 0.0, 3.5, 3.6, 3.6], "optB88-vdW": [-3.49, 0.0, 3.7, 3.6, 3.6], "RPBE": [-2.04, 0.0, 3.7, 3.6, 3.6]}, {"step": "TaF5* → TaF4* + F*", "note": "Its lowest proposed path had no saddle. Any further barrier is the height of a pose on that path over the lowest one.", "rev-vdW-DF2": [-1.03, 0.11, 12.4, 12.7, 12.9], "r²SCAN+rVV10": [-1.05, 0.14, 12.1, 12.4, 12.7], "optB88-vdW": [-1.05, 0.11, 12.4, 12.7, 12.9], "RPBE": [-1.01, 0.02, 13.0, 13.1, 13.1], "log10_prefactor": 13.6}, {"step": "TaF4* + N* → TaNF4*", "rev-vdW-DF2": [-0.46, 0.91, 3.2, 4.9, 6.1], "r²SCAN+rVV10": [-0.46, 1.04, 1.8, 3.8, 5.1], "optB88-vdW": [-0.4, 0.95, 2.8, 4.6, 5.8], "RPBE": [-0.5, 0.95, 2.8, 4.6, 5.8], "bonds_at_the_saddle": "Ta–N 3.24 Å", "log10_prefactor": 12.9}, {"step": "TaNF4* → TaNF3* + F*", "rev-vdW-DF2": [-1.05, 0.25, 10.2, 10.6, 11.0], "r²SCAN+rVV10": [-1.07, 0.26, 10.0, 10.5, 10.9], "optB88-vdW": [-1.05, 0.24, 10.2, 10.7, 11.0], "RPBE": [-0.93, 0.26, 10.1, 10.6, 10.9], "bonds_at_the_saddle": "Ta–F 3.02 Å", "log10_prefactor": 12.8}, {"step": "TaNF3* → TaNF2* + F*", "rev-vdW-DF2": [-0.57, 7.7, 8.6, 9.2], "r²SCAN+rVV10": [-0.49, 0.59, 6.5, 7.6, 8.4], "optB88-vdW": [-0.55, 0.46, 7.9, 8.8, 9.4], "RPBE": [-0.68, 0.21, 10.5, 10.9, 11.2], "bonds_at_the_saddle": "Ta–F 3.06 Å", "log10_prefactor": 12.8}, {"step": "TaNF2* → TaNF* + F*", "rev-vdW-DF2": [-0.1, 0.72, 5.4, 6.7, 7.6], "r²SCAN+rVV10": [-0.1, 0.68, 5.7, 7.0, 7.9], "optB88-vdW": [-0.12, 0.7, 5.5, 6.8, 7.7], "RPBE": [-0.29, 0.57, 6.9, 8.0, 8.7], "bonds_at_the_saddle": "Ta–F 3.03 Å", "log10_prefactor": 13.0}, {"step": "TaNF* → TaN* + F*", "rev-vdW-DF2": [0.31, 0.97, 2.3, 4.1, 5.3], "r²SCAN+rVV10": [0.33, 1.01, 1.8, 3.7, 5.0], "optB88-vdW": [0.21, 0.87, 3.3, 4.9, 6.1], "RPBE": [0.31, 1.01, 1.9, 3.7, 5.1], "bonds_at_the_saddle": "Ta–F 2.76 Å", "log10_prefactor": 12.6}, {"step": "TaN* → TaN(s), as at a kink, with no saddle by assumption", "reaction_energy_eV": {"rev-vdW-DF2": -1.39, "r²SCAN+rVV10": -1.53, "optB88-vdW": -1.29, "RPBE": -1.14}}]}, {"dose": "(CH3)2NNH2", "sum": "(CH3)2NNH2(g) + 5 F* → 1/2 C2H4(g) + HCN(g) + 5 HF(g) + N*", "steps": [{"step": "(CH3)2NNH2(g) → (CH3)2NNH2*", "rev-vdW-DF2": [-2.06, 0.0, 5.0, 5.0, 4.9], "r²SCAN+rVV10": [-2.3, 0.0, 5.0, 5.0, 4.9], "optB88-vdW": [-2.14, 0.0, 5.0, 5.0, 4.9], "RPBE": [-0.9, 0.0, 5.0, 5.0, 4.9]}, {"step": "(CH3)2NNH2* → CH3N(CH3)NH* + H*", "rev-vdW-DF2": [-1.43, 0.42, 9.9, 10.5, 10.8], "r²SCAN+rVV10": [-1.53, 0.43, 9.8, 10.4, 10.7], "optB88-vdW": [-1.44, 0.44, 9.7, 10.2, 10.6], "RPBE": [-1.14, 0.44, 9.7, 10.2, 10.6], "bonds_at_the_saddle": "N–H 1.35 Å", "log10_prefactor": 14.1}, {"step": "CH3N(CH3)NH* → N(CH3)2* + NH*", "rev-vdW-DF2": [-2.44, 0.27, 11.3, 11.8, 12.1], "r²SCAN+rVV10": [-2.53, 0.37, 10.2, 10.9, 11.3], "optB88-vdW": [-2.56, 0.23, 11.8, 12.1, 12.4], "RPBE": [-2.76, 0.04, 13.0, 13.1, 13.1], "bonds_at_the_saddle": "N–N 1.75 Å", "log10_prefactor": 14.1}, {"step": "N(CH3)2* → CH3NCH2* + H*", "rev-vdW-DF2": [-1.17, 0.94, 3.9, 5.5, 6.5], "r²SCAN+rVV10": [-1.27, 1.02, 3.2, 4.8, 6.0], "optB88-vdW": [-1.09, 1.0, 3.4, 5.0, 6.1], "RPBE": [-0.79, 1.09, 2.4, 4.2, 5.4], "bonds_at_the_saddle": "C–H 1.78 Å", "log10_prefactor": 13.7}, {"step": "CH3NCH2* → CH3NCH* + H*", "rev-vdW-DF2": [-0.72, 0.47, 8.9, 9.6, 10.1], "r²SCAN+rVV10": [-0.78, 0.53, 8.3, 9.1, 9.7], "optB88-vdW": [-0.72, 0.47, 8.9, 9.6, 10.1], "RPBE": [-0.63, 0.62, 7.4, 8.3, 9.0], "bonds_at_the_saddle": "C–H 1.70 Å", "log10_prefactor": 13.7}, {"step": "CH3NCH* → CH2NCH* + H*", "rev-vdW-DF2": [-0.49, 1.21, 0.9, 2.9, 4.3], "r²SCAN+rVV10": [-0.57, 1.21, 0.9, 2.9, 4.4], "optB88-vdW": [-0.49, 1.29, 0.0, 2.2, 3.7], "RPBE": [-0.3, 1.37, -0.8, 1.5, 3.1], "bonds_at_the_saddle": "C–H 1.44 Å", "log10_prefactor": 13.6}, {"step": "CH2NCH* → CH2NC* + H*", "rev-vdW-DF2": [0.2, 1.22, 1.4, 3.5, 5.0], "r²SCAN+rVV10": [0.31, 1.34, 0.2, 2.5, 4.1], "optB88-vdW": [0.18, 1.21, 1.6, 3.6, 5.1], "RPBE": [0.16, 1.15, 2.3, 4.2, 5.6], "bonds_at_the_saddle": "C–H 1.75 Å", "log10_prefactor": 14.3}, {"step": "CH2NC* → CN* + CH2*", "rev-vdW-DF2": [-0.87, 0.96, 3.8, 5.5, 6.7], "r²SCAN+rVV10": [-0.98, 0.91, 4.3, 5.9, 7.0], "optB88-vdW": [-0.86, 0.91, 4.3, 5.9, 7.1], "RPBE": [-0.82, 1.01, 3.3, 5.1, 6.3], "bonds_at_the_saddle": "N–C 2.11 Å", "log10_prefactor": 13.9}, {"step": "2 CH2* → C2H4*", "times": "1/2", "rev-vdW-DF2": [0.25, 1.84, -7.3, -3.8, -1.3], "r²SCAN+rVV10": [0.22, 1.91, -8.1, -4.4, -1.9], "optB88-vdW": [0.26, 1.81, -7.0, -3.5, -1.1], "RPBE": [0.2, 1.87, -7.7, -4.1, -1.6], "bonds_at_the_saddle": "C–C 2.20 Å", "log10_prefactor": 12.3}, {"step": "C2H4* → C2H4(g)", "times": "1/2", "rev-vdW-DF2": [2.06, 2.06, -4.9, -1.1, 1.5], "r²SCAN+rVV10": [2.36, 2.36, -8.1, -3.8, -0.8], "optB88-vdW": [2.05, 2.05, -4.8, -1.1, 1.5], "RPBE": [1.3, 1.3, 3.2, 5.5, 7.1], "log10_prefactor": 17.0}, {"step": "NH* → H* + N*", "rev-vdW-DF2": [-0.04, 1.58, -2.6, 0.1, 2.0], "r²SCAN+rVV10": [-0.03, 1.64, -3.1, -0.3, 1.6], "optB88-vdW": [-0.07, 1.62, -3.0, -0.2, 1.8], "RPBE": [-0.02, 1.62, -2.9, -0.2, 1.8], "bonds_at_the_saddle": "N–H 1.46 Å", "log10_prefactor": 14.1}, {"step": "CN* + H* → HCN*", "rev-vdW-DF2": [0.04, 1.09, 2.1, 4.1, 5.4], "r²SCAN+rVV10": [-0.03, 1.1, 1.9, 3.9, 5.3], "optB88-vdW": [0.06, 1.09, 2.1, 4.0, 5.4], "RPBE": [0.06, 1.11, 1.9, 3.9, 5.3], "bonds_at_the_saddle": "C–H 1.75 Å", "log10_prefactor": 13.6}, {"step": "HCN* → HCN(g)", "rev-vdW-DF2": [3.3, 3.3, -17.3, -11.3, -7.1], "r²SCAN+rVV10": [3.65, 3.65, -21.1, -14.4, -9.7], "optB88-vdW": [3.25, 3.25, -16.8, -10.9, -6.7], "RPBE": [2.44, 2.44, -8.3, -3.8, -0.7], "log10_prefactor": 17.7}, {"step": "F* + H* → HF(g)", "times": "5", "note": "No minimum was found for HF*, whose pieces stand for it.", "rev-vdW-DF2": [3.33, 3.33, -20.2, -13.9, -9.6], "r²SCAN+rVV10": [3.6, 3.6, -23.0, -16.3, -11.6], "optB88-vdW": [3.43, 3.43, -21.2, -14.8, -10.3], "RPBE": [2.96, 2.96, -16.2, -10.7, -6.8], "log10_prefactor": 15.4}]}]}, "competing_reactions": {"fastest_steps_of_each_reactant_and_ligand": {"TaF5*": [{"step": "TaF5* → TaF4* + F*", "values": "as above"}, {"step": "TaF5* → TaF5(g)", "rev-vdW-DF2": [3.34, 3.34, -16.6, -10.6, -6.4], "r²SCAN+rVV10": [3.92, 3.92, -22.8, -15.7, -10.8], "optB88-vdW": [3.49, 3.49, -18.2, -11.9, -7.5], "RPBE": [2.04, 2.04, -2.8, 0.8, 3.3], "log10_prefactor": 18.8}, {"step": "TaF5* + H* → TaF4* + F* + H*", "note": "Its top isn't a converged saddle, but is held where a learned potential's was. No minimum was found for HF*, whose pieces stand for it.", "rev-vdW-DF2": [-1.03, -17.4, -12.0, -8.2], "r²SCAN+rVV10": [-1.05, 3.07, -18.8, -13.1, -9.1], "optB88-vdW": [-1.05, 3.04, -18.4, -12.8, -8.9], "RPBE": [-1.01, 3.07, -18.8, -13.1, -9.1], "log10_prefactor": 13.9}], "(CH3)2NNH2*": [{"step": "(CH3)2NNH2* → N(CH3)2* + NH2*", "rev-vdW-DF2": [-3.23, 0.32, 10.6, 11.2, 11.5], "r²SCAN+rVV10": [-3.41, 0.39, 9.9, 10.5, 11.0], "optB88-vdW": [-3.35, 0.28, 11.1, 11.5, 11.8], "RPBE": [-3.34, 0.32, 10.6, 11.1, 11.5], "bonds_at_the_saddle": "N–N 1.76 Å", "log10_prefactor": 14.0}, {"step": "(CH3)2NNH2* → CH3N(CH3)NH* + H*", "values": "as above"}, {"step": "(CH3)2NNH2* → (CH3)2NNH2(g)", "rev-vdW-DF2": [2.06, 2.06, -3.0, 0.6, 3.1], "r²SCAN+rVV10": [2.3, 2.3, -5.5, -1.5, 1.3], "optB88-vdW": [2.14, 2.14, -3.9, -0.1, 2.5], "RPBE": [0.9, 0.9, 9.3, 10.8, 11.8], "log10_prefactor": 18.7}]}, "the_precursor_alone": {"about": "One dose and purge of the precursor on the clean face at 400 °C, in rev-vdW-DF2's simulation.", "gases_given_off_less_taken_up_per_nm2": {"TaF5(g)": -1.3, "TaF4(g)": 0.0089}, "left_on_each_nm2": {"F*": 6.6}, "one_of_its_routes": "TaN(s) + TaF5(g) → Ta2N(s) + 5 F*", "steps": [{"step": "TaF5(g) → TaF5*", "values": "as above"}, {"step": "TaF5* → TaF4* + F*", "values": "as above"}, {"step": "TaNF4* → TaNF3* + F*", "values": "as above"}, {"step": "TaNF3* → TaNF2* + F*", "values": "as above"}, {"step": "TaNF2* → TaNF* + F*", "values": "as above"}, {"step": "TaNF* → TaN* + F*", "values": "as above"}, {"step": "TaN* → TaN(s), as at a kink, with no saddle by assumption", "values": "as above"}, {"step": "2 TaN(s) → Ta2N(s) + N*", "reaction_energy_eV": {"rev-vdW-DF2": 0.68, "r²SCAN+rVV10": 0.75, "optB88-vdW": 0.69, "RPBE": 0.36}}, {"step": "TaF4* + N* → TaNF4*", "values": "as above"}]}, "by_thermodynamics": {"about": "Each reactant's most favourable overall reaction by itself or with the film, whatever its rate, among the calculated solids and this network's gases, by rev-vdW-DF2's free energy at 300 °C.", "TaF5": "none", "(CH3)2NNH2": {"reaction": "10 TaN(s) + (CH3)2NNH2(g) → 2 Ta5N6(s) + 2 CH4(g)", "electronic energy, and free energy at 200, 300 and 400 °C with each gas at 1 bar, in eV": {"rev-vdW-DF2": [-3.41, -4.39, -4.54, -4.68], "r²SCAN+rVV10": [-3.51, -4.49, -4.64, -4.78], "optB88-vdW": [-3.68, -4.66, -4.81, -4.95], "RPBE": [-3.08, -4.06, -4.2, -4.35]}, "agreement": "The functionals agree on the sign at 300 °C, where they differ by up to 0.61 eV, or 13% of its mean size."}}, "decomposition_in_the_gas": {"method": "Single points in Gaussian bases in our DFT code, on PBE0-D3(BJ) structures, for the single steps that a search with the learned potential OrbMol-v2 found likeliest. Saddles have transition-state theory's rates, and bonds that break without one a ceiling, from rejoining at every collision. The rates are for 10 Pa of the vapour in 100 Pa of N2, and are forward ones alone, so less is lost where the products rejoin. Surfaces, chains and routes of several steps aren't counted, and can be far faster. Against 5 measured rates of silanes' and aluminium alkyls' eliminations at high pressure, the rates were off by a mean factor of 18.1 in ωB97M-V, 19.8 in PBE0-D3(BJ) and 86.0 in r²SCAN-D4. As free-energy barriers, in ωB97M-V, 8 differences between them of over 0.2 eV (0.68 on average) were 29% off, and 100% had the right sign. So ωB97M-V missed our pass mark (tenfold, with differences under 50% off and 85% right in sign). No transition metal's rate was checked, nor the slowing at low pressure. These rates aren't in the simulation.", "TaF5": {"fastest_at_400_°C": "TaF5 → TaF4 + F", "log10 of a ceiling on the calculated channels' forward rate per second at 200, 300 and 400 °C": {"ωB97M-V": [-45.5, -34.5, -26.7], "PBE0-D3(BJ)": [-44.6, -33.7, -26.1], "r²SCAN-D4": [-46.8, -35.5, -27.6], "ωB97M(2)": [-45.9, -34.7, -26.9], "CCSD(T)": [-46.9, -35.4, -27.5]}, "notes_on_the_results": {"doubts": ["The splitting of Ta2F10 or Ta3F15 isn't counted as decomposition. In ωB97M-V, 1.77% of the formula units in 10 Pa are single TaF5 at 100 °C, and 100% at 400 °C. The total lacks their reactions with each other, and the oligomers' own channels."]}}, "(CH3)2NNH2": {"fastest_at_400_°C": "(CH3)2NNH2 → N(CH3)2 + NH2", "log10 of a ceiling on the calculated channels' forward rate per second at 200, 300 and 400 °C": {"ωB97M-V": [-9.6, -4.9, -1.7], "PBE0-D3(BJ)": [-8.5, -4.0, -1.1], "r²SCAN-D4": [-6.3, -2.5, 0.1], "ωB97M(2)": [-10.2, -5.3, -2.0], "CCSD(T)": [-9.4, -4.7, -1.6]}}}}, "simulated_growth": {"about": "Simulated every 25 °C. Growth is the metal's atoms a nm² in the last cycle, and counts from 0.15. It's unlimited, as in chemical vapour deposition, if it's over 30 or if a dose of the precursor by itself still deposits over a quarter as much after 200 to 1,900 s of it, on the shared steps, which lack any traps or routes that this cycle's add. That deposit may then still be changing, by tenfold or more. What one reactant deposits otherwise is named at about that share, and etching is a net loss of the metal. Such rates assume an endless supply of gas. Self-limited growth needn't be saturated, since the cycle may clear the residues that stop a reactant by itself. A window is where growth is self-limited, the metal's share of the deposit is within 9 at.% of the film's, the precursor doesn't go on depositing with its residues, and no foreign solid is named. One is named only if it's favoured at the end of every dose (in unlimited growth, of the precursor's), among the elements and the incomplete set of compounds, nearly all binary, that were calculated. The face also has to hold over one atom a nm² of each of its foreign elements, even if only in whole ligands, so a solid may be favoured within a window too. Of several, the one that gains most for each of its atoms is named, though another may be more stable. All four functionals put every checked deposition from a halide, a carbonyl or RuO4 too far uphill, by about half of its enthalpy's mean size, so a lack of growth, or etching, may be false even where they agree.", "doubt": "On a nitride the model has only some of the states through which a real cycle may run, and the metal has to lose its halogens and organic ligands before it joins the film. That can decide the outcome, so a lack of growth may be false.", "rev-vdW-DF2": {"outcomes": {"50 to 125 °C": "no growth of TaN", "150 to 400 °C": "no growth of TaN, with solid C favoured", "425 to 475 °C": "no growth of TaN, with solid C favoured; a dose converts or removes nearly all of the main solid within reach, so the amounts may depend on that assumed depth", "500 to 650 °C": "no growth of TaN, with solid C favoured"}, "°C": [100, 150, 200, 250, 300, 350, 400], "Ta in a cycle": [0, 0, 0, 0, 0, 0.02, 0.016], "N in a cycle": [0, 0, 0, 0, 0, 0.024, 0.018], "Ta from the precursor alone": [0, 0, 0, 0, 0.017, 0.019, 0], "at_400_°C_where_the_cycles_give_no_growth": {"left_on_each_nm2": {"C2*": 3.6, "N*": 3.6, "H*": 0.14}, "most_limiting_step": "F* + H* → HF(g), in the dose and purge of (CH3)2NNH2. Its barrier on the bare face is 3.33 eV. Made ten times faster both ways, it raises the growth a few cycles later from 0.016 to 0.039, the most of 35 tried that pile up no residue. Over the last 20 of 200 more cycles the mean growth is 0.039 with that haste, and 0.016 without."}}, "r²SCAN+rVV10": {"outcomes": {"50 to 150 °C": "no growth of TaN", "175 to 425 °C": "no growth of TaN, with solid C favoured", "450 to 525 °C": "no growth of TaN, with solid C favoured; a dose converts or removes nearly all of the main solid within reach, so the amounts may depend on that assumed depth", "550 to 650 °C": "no growth of TaN, with solid C favoured"}, "°C": [100, 150, 200, 250, 300, 350, 400], "Ta in a cycle": [0, 0, 0, 0, 0, 0, 0.019], "N in a cycle": [0, 0, 0, 0, 0, 0, 0.029], "Ta from the precursor alone": [0, 0, 0, 0, 0, 0, 0.03], "at_400_°C_where_the_cycles_give_no_growth": {"left_on_each_nm2": {"N*": 3.5, "CH2*": 2.3, "C2*": 2.1, "H*": 2.0}, "most_limiting_step": "F* + H* → HF(g), in the dose and purge of TaF5. Its barrier on the bare face is 3.60 eV. Made ten times faster both ways, it raises the growth a few cycles later from 0.019 to 0.078, the most of 28 tried that pile up no residue. Over the last 20 of 200 more cycles the mean growth is 0.08 with that haste, and 0.019 without."}}, "optB88-vdW": {"outcomes": {"50 to 125 °C": "no growth of TaN", "150 to 400 °C": "no growth of TaN, with solid C favoured", "425 to 475 °C": "no growth of TaN, with solid C favoured; a dose converts or removes nearly all of the main solid within reach, so the amounts may depend on that assumed depth", "500 to 650 °C": "no growth of TaN, with solid C favoured"}, "°C": [100, 150, 200, 250, 300, 350, 400], "Ta in a cycle": [0, 0, 0, 0, 0, 0.011, 0.009], "N in a cycle": [0, 0, 0, 0, 0, 0.018, 0.013], "Ta from the precursor alone": [0, 0, 0, 0, 0.018, 0.0099, 0], "still_changing_in_the_last_cycle": "175 °C", "at_400_°C_where_the_cycles_give_no_growth": {"left_on_each_nm2": {"N*": 3.6, "C2*": 3.6, "H*": 0.063, "F*": 0.054}, "most_limiting_step": "F* + H* → HF(g), in the dose and purge of (CH3)2NNH2. Its barrier on the bare face is 3.43 eV. Made ten times faster both ways, it raises the growth a few cycles later from 0.009 to 0.021, the most of 34 tried that pile up no residue. Over the last 20 of 200 more cycles the mean growth is 0.021 with that haste, and 0.009 without."}}, "RPBE": {"outcomes": {"50 to 75 °C": "no growth of TaN", "100 °C": "no growth of TaN, with solid TaC favoured", "125 to 575 °C": "no growth of TaN, with solid C favoured", "600 to 650 °C": "etching, with solid C favoured"}, "°C": [100, 150, 200, 250, 300, 350, 400], "Ta in a cycle": [0, 0, 0, 0, 0, 0, 0], "N in a cycle": [0, 0, 0, 0, 0.018, 0.016, -0.028], "Ta from the precursor alone": [0, 0, 0, 0.0095, -0.0074, -0.007, -0.019], "still_changing_in_the_last_cycle": "175 and 350 to 425 °C", "at_400_°C_where_the_cycles_give_no_growth": {"left_on_each_nm2": {"N*": 3.6, "C2*": 3.3, "F*": 0.32, "CH*": 0.11}, "most_limiting_step": "None was confirmed. Making F* + H* → HF(g) ten times faster both ways raises the growth a few cycles later from -0.0011 to 0.0072, the most of 32 tried that pile up no residue, but that gain fades. Over the last 20 of 200 more cycles the mean growth is -0.0016 with that haste, and -0.0023 without. No other step was followed so long."}}, "rev-vdW-DF2, if every adsorbate crowds every other": {"50 to 150 °C": "no growth of TaN", "175 to 275 °C": "no growth of TaN, with solid C favoured", "300 to 400 °C": "no growth of TaN", "425 to 650 °C": "no growth of TaN, with solid C favoured"}, "rev-vdW-DF2, if a metal atom can join or leave the film with one halogen, as at a kink": {"50 to 125 °C": "no growth of TaN", "150 to 400 °C": "no growth of TaN, with solid C favoured", "425 to 475 °C": "no growth of TaN, with solid C favoured; a dose converts or removes nearly all of the main solid within reach, so the amounts may depend on that assumed depth", "500 to 650 °C": "no growth of TaN, with solid C favoured"}}, "one_simulated_cycle": {"about": "Cycle 13 of rev-vdW-DF2's simulation at 400 °C, on each nm². Only the largest amounts are given.", "doses": [{"dose": "TaF5", "gases_given_off_less_taken_up": {"N2(g)": 0.17, "H2(g)": 0.05, "HF(g)": 0.037, "TaF5(g)": -0.017, "C2H2(g)": 0.0094}, "left_after_its_purge": {"C2*": 3.6, "N*": 3.6, "F*": 0.051}, "change_in_solids": {"TaN(s)": 1.7, "Ta5N6(s)": -0.31, "Ta4N5(s)": -0.02}}, {"dose": "(CH3)2NNH2", "gases_given_off_less_taken_up": {"H2(g)": 61, "HCN(g)": 21, "(CH3)2NNH2(g)": -21, "C2H2(g)": 10, "N2(g)": 10, "CH4(g)": 0.16, "C2H4(g)": 0.07}, "left_after_its_purge": {"C2*": 3.6, "N*": 3.6, "H*": 0.14}, "change_in_solids": {"TaN(s)": -1.6, "Ta5N6(s)": 0.31, "Ta4N5(s)": 0.02}}]}, "simulated_window_up_to_400_°C": {"rev-vdW-DF2": "none", "r²SCAN+rVV10": "none", "optB88-vdW": "none", "RPBE": "none", "agreement": "No functional has one.", "rev-vdW-DF2, if every adsorbate crowds every other": "none", "rev-vdW-DF2, if a metal atom can join or leave the film with one halogen, as at a kink": "none"}}